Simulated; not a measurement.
{"step": "RuCl2(CO)3* + O* → RuCl2(CO)2* + CO2*", "covered_by": "O*, 16 in the cell, or 10.1 a nm²", "face": "Ru(0001)", "about": "Part of a network of reactions for the thermal atomic layer deposition of Ru on itself. The slab was cut from the crystal at rev-vdW-DF2's lattice (a = 2.711, c = 4.276 Å), and is 6.4 Å thick, with its lowest 50% of atoms held. In rev-vdW-DF2's tests of this slab with Cl, CO and an adatom, a finer k-mesh than the energies' moved an energy of adsorption by up to 0.01 eV (0.5%), a wider cell (where the site was the same) by 0.01 eV (0.6%), and more held layers by 0.07 eV (3.3%), where the percentages are of those energies' mean size.", "method": "Plane-wave PAW DFT in our DFT code. rev-vdW-DF2 made the structures and vibrations, from starts that learned potentials proposed, and r²SCAN+rVV10, optB88-vdW and RPBE are single points on those structures. optB88-vdW is close kin to rev-vdW-DF2, so their agreement shows little. RPBE has no dispersion, so it binds large fragments too weakly, to the slab and to each other. A star marks what is adsorbed. Energies are electronic, with no zero-point energy unless they say so. PET-MAD ran with D3 dispersion. The slab is Ru100, with its lowest 50 atoms held, in a cell of 1.59 nm² by 25 Å, with a dipole correction. Its k-mesh is 2×2 shifted for structures and 3×3 shifted for energies, which are extrapolated from a Gaussian smearing of 0.2 eV. Each energy had a search for lower electronic states. rev-vdW-DF2's also tested for a magnet, and the other methods have spin only where it found one. In a bond or a structure the slab's atoms are marked (s) and the layer's (l), and z is from the slab's highest atom under the layer alone. Atoms count as bonded within 1.22 times the sum of their covalent radii plus 0.1 Å, and hollows of different stacking aren't told apart. Wavenumbers are with the slab held still, so by the reduced mass the stretch of a bond to one of its atoms is too low, by up to about half where that atom is much the lighter. The layer is held still too, so the stretch of a heavy atom's bond to one of its light atoms can be several times too low. The layer's copies are spectators, and whatever the equation names is added to them. Every structure has that same count, which stay whole on the slab but are arranged anew, and its energy is taken against the layer alone, as its own search arranged it, which needn't be the lowest way. What is added can squeeze the spectators into the rest of a small cell, which can cost more than on a wide face at this coverage. Only a metal atom that is added, bare or in a complex, may bond to spectators, and not if one of its ligands is their like. Any other bond to one counts as another species, and so as another step. Whether such a layer would form, or last at a process's temperature, isn't tested here. Each reactant and product is at its lowest found, in a cell of its own with the whole layer. But RuCl2(CO)3* was sought by landing the free molecule, so a lower form may lie behind a barrier. A path may pass through such a form, and the values still count from the given one.", "the_layer_alone_in_rev-vdW-DF2": {"copies_by_their_bonds": {"O to 3 Ru": 16}}, "search": "The learned potential PET-MAD began 36 scans and 80 guesses with the bonds half made, tried tops in 144 further arrangements of the spectators, and refined the lowest. DFT tried 3 of its lowest paths, and a lower one may exist. Moves between sites, of the spectators too, are taken to be faster than the step.", "known_errors": ["Against 15 barriers of small molecules on Ru, Rh, Ir and NiAl, derived from measurements (three are those of functionals that match molecular beams, one of them RPBE), the mean absolute error was 0.41 eV (46% of the mean size) in rev-vdW-DF2, 0.50 (55%) in r²SCAN+rVV10, 0.35 (39%) in optB88-vdW and 0.16 (18%) in RPBE. On average rev-vdW-DF2 put the 7 from the gas 0.56 eV (77%) too low, the 5 splittings on the surface 0.29 eV (31%) too low and the 3 recombinations 0.28 eV (22%) too high. In rev-vdW-DF2, 29 differences between them of over 0.2 eV (0.87 on average) were 58% off, and 86% had the right sign. So rev-vdW-DF2 missed our pass mark (0.2 eV and 25%, with differences under 50% off and 85% right in sign). RPBE met it. Trends between faces are barely tested. No measured case had a halogen, a precursor or a large ligand, or was on Mo or a silicide.", "In all 26 whole reactions that were checked against tabulated enthalpies (of metal halides, carbonyls and RuO₄), all four methods put the way from the gaseous precursor to the film too far uphill, by a mean 1.6 to 1.9 eV a molecule (47% to 57% of the mean size). Their spread doesn't show this error, and how it's shared among the steps is unknown.", "That check is of clean faces. Among spectators only two values were checked, water's binding among O on Ru and CO's barrier to burning among O on Rh (with 0.44 of a layer, against the measured 0.5), and the mean absolute error was 0.18 eV (20% of the mean size) in rev-vdW-DF2, 0.33 (37%) in r²SCAN+rVV10, 0.18 (21%) in optB88-vdW and 0.27 (30%) in RPBE. These are too few for a pass.", "A lower arrangement may exist. A fragment that is no step's reactant has seldom had such a start.", "Of 161 random states and tops on covered faces, a search twice as long from another seed found one lower by over 0.1 eV for 29 (18%), by 1.12 eV at most, and only a higher one for 25. It found one for 1 of the 2 that had none.", "In 14 random cases with no spin in the narrower cells, VASP's r²SCAN+rVV10 gave the saddles' heights over their two ends within 0.008 eV of this program's on average (1.0% of their mean size), and 0.04 eV at worst."], "outcome": "The top is a saddle that was converged on DFT's forces, with a negative curvature along its mode. DFT relaxations from its two sides gave the structures before and after it. Those could stop at 0.05 eV/Å, so either may be a shelf and no true minimum. It's the highest point of a path of several stages, not all of which DFT followed.", "top_above_the_reactants_eV": {"covered": {"rev-vdW-DF2": 2.05, "r²SCAN+rVV10": 2.14, "optB88-vdW": 2.11, "RPBE": 2.08, "range": "0.09 eV, 4% of their mean size (0.09 eV without RPBE)"}, "clean": {"rev-vdW-DF2": 1.67, "r²SCAN+rVV10": 1.7, "optB88-vdW": 1.72, "RPBE": 1.81}}, "rates": {"about": "By transition-state theory, at kT/h over the highest in free energy of the top and the two sides, with no tunnelling, diffusion or count of equivalent paths. Where two fragments meet, a constant is per site, and is to be multiplied by both coverages. The adsorbate's atoms vibrate harmonically on a rigid slab, with imaginary modes and those under 50 cm⁻¹ raised to that, which understates the entropy of what is loosely bound. They leave out the layer's own vibrations and the entropy of its arrangements. The products apart have no energy here, so no rise to them is counted.", "°C": [200, 300, 400], "forward": {"rev-vdW-DF2_zero_point_change_to_the_top_eV": -0.04, "rev-vdW-DF2_prefactor_over_the_top_at_300_°C_per_s": "1.4e+13", "log10_rate_constant_per_s": {"rev-vdW-DF2": [-8.4, -4.6, -1.9], "r²SCAN+rVV10": [-9.3, -5.4, -2.6], "optB88-vdW": [-9.0, -5.1, -2.3], "RPBE": [-8.7, -4.9, -2.1], "range": [0.9, 0.8, 0.7], "range_without_RPBE": [0.9, 0.8, 0.7]}}}, "in_rev-vdW-DF2": {"apart": {"RuCl2(CO)3*": "Cl to 1 Ru; Cl to 2 Ru; Ru to a spectator's O", "O*": "O to 3 Ru"}, "along_the_path": {"before": {"eV_against_the_top_on_the_structures_mesh": -0.81, "parting_Ru1–C2_Å": 1.9, "forming_C2–O10_Å": 2.75, "bonded": "Cl to 1 Ru (×2); O to 1 Ru"}, "top": {"eV_against_the_top_on_the_structures_mesh": 0.0, "parting_Ru1–C2_Å": 1.91, "forming_C2–O10_Å": 1.79, "bonded": "Cl to 1 Ru; Cl to 3 Ru; O to 1 Ru"}, "after": {"eV_against_the_top_on_the_structures_mesh": -0.54, "parting_Ru1–C2_Å": 2.03, "forming_C2–O10_Å": 1.32, "bonded": "Ru to 1 Ru; Cl to 1 Ru; Cl to 3 Ru; O to 1 Ru"}}, "at_the_top": {"bonds_to_the_slab_Å": {"Cl8–Ru(s)": [2.42], "Cl9–Ru(s)": [2.54, 2.55, 2.59], "O10–Ru(s)": [1.94]}, "own_bonds_Å": {"Ru1–C2": 1.91, "C2–O3": 1.15, "Ru1–C4": 1.89, "C4–O5": 1.15, "Ru1–C6": 1.89, "C6–O7": 1.15, "Ru1–Cl8": 2.42, "Ru1–Cl9": 2.66, "Ru1–O10": 2.1}, "bader_charge_e": -0.76, "bader_charges_e": {"Ru1": 1.01, "C2": 1.17, "O3": -1.07, "C4": 1.0, "O5": -1.07, "C6": 0.98, "O7": -1.07, "Cl8": -0.42, "Cl9": -0.42, "O10": -0.86}, "work_function_eV": {"the_layer_alone": 6.42, "with_it": 5.91}, "wavenumbers_cm-1": "343i 28 40 49 67 69 87 91 99 117 140 150 169 209 220 241 289 394 433 440 453 472 482 523 578 585 616 1999 2016 2068", "to_the_nearest_spectators_Å": ["O10–O(l) 2.81", "Cl8–O(l) 3.05", "Cl9–O(l) 3.18"], "structure_Å": "Ru1 0.00 0.00 3.08; C2 -1.86 0.13 3.52; O3 -2.91 0.15 3.99; C4 0.33 1.80 3.58; O5 0.53 2.88 3.89; C6 0.87 -0.62 4.64; O7 1.33 -1.00 5.62; Cl8 -0.33 -2.26 2.29; Cl9 2.37 -0.37 1.95; O10 -1.57 0.55 1.80; Ru(s) -0.28 -2.06 -0.12; Ru(s) 1.11 0.33 -0.15; Ru(s) 2.42 -1.98 -0.08; Ru(s) 3.75 0.28 -0.09; Ru(s) -1.61 0.29 -0.12; O(l) -1.52 3.28 1.13; O(l) -2.86 -3.56 1.19; O(l) 5.09 1.10 1.15"}}, "notes": ["RuCl2(CO)3* is bound differently on the clean face (Ru to 3 Ru; C to 1 Ru (×2); Cl to 2 Ru (×2)), so the two faces' values are of unlike states.", "Some of the clean face's values are from a cell of another width."], "doubts": ["Some of these results are doubtful; see the notes after them."], "notes_on_the_results": {"doubts": ["In rev-vdW-DF2 1 of 5 starts of RuCl2(CO)3* on the clean face didn't stay as they were. The lowest of those became RuCl(CO)3* + Cl*, 0.22 eV below the given state, which may be short-lived.", "On PET-MAD 61 of 112 starts of RuCl2(CO)3* on the clean face broke up, so it may split as it lands. Its state is only the lowest that stayed whole.", "Past the top the new bond has formed, but the products are still joined. DFT didn't follow the rest of the way, so the barrier may be too low.", "On the clean face, the new bond has already formed in the minimum before the top. DFT didn't follow the way there, so the barrier may be too low."]}, "run_times": ["a search for a fragment's layers with the learned potential PET-MAD (137 atoms): 3,325 s on 16 vCPUs (AMD EPYC).", "anneals by molecular dynamics, and relaxations with a learned potential, and not DFT (116 atoms): 103 s on one shared H100.", "relaxations with a learned potential, and not DFT (116 atoms): 1 s on one shared H100.", "rev-vdW-DF2 relaxation of a slab in our DFT code, 4 runs (116 atoms): 72 to 121 s each on 16 vCPUs (AMD EPYC).", "rev-vdW-DF2 single point on a slab in our DFT code, with a search for lower electronic states, 4 runs (116 to 126 atoms): 48 to 1,264 s each on 16 vCPUs (AMD EPYC, Intel Xeon).", "a search for a fragment's poses with the learned potential PET-MAD (109 atoms): 1,861 s on 16 vCPUs (AMD EPYC).", "a search for a step's saddles with the learned potential PET-MAD, 2 runs (110 to 126 atoms): 2,062 to 5,415 s each on 16 vCPUs (AMD EPYC, Intel Xeon).", "a search for a fragment's poses among spectators with the learned potential PET-MAD (125 atoms): 1,054 s on 16 vCPUs (AMD EPYC).", "rev-vdW-DF2 search for a saddle and its ends in our DFT code, with the learned potential PET-MAD choosing the steps (126 atoms): 4,709 s on 16 vCPUs (Intel Xeon).", "r²SCAN+rVV10 single point on a slab in our DFT code, with a search for lower electronic states, 2 runs (116 to 126 atoms): 282 to 869 s each on 16 vCPUs (AMD EPYC, Intel Xeon).", "optB88-vdW single point on a slab in our DFT code, with a search for lower electronic states, 2 runs (116 to 126 atoms): 92 to 174 s each on 16 vCPUs (AMD EPYC, Intel Xeon).", "RPBE single point on a slab in our DFT code, with a search for lower electronic states, 2 runs (116 to 126 atoms): 85 to 163 s each on 16 vCPUs (AMD EPYC, Intel Xeon).", "rev-vdW-DF2 force constants of an adsorbate by finite differences in our DFT code, 2 runs (126 atoms): 1,127 to 1,390 s each on 16 vCPUs (AMD EPYC, Intel Xeon)."]}